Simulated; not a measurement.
{"material": "amorphous Ga₁₈As₆Te₇₆", "nominal_atomic_percent": {"As": 6.0, "Ga": 18.0, "Te": 76.0}, "how_its_cells_were_made": "A learned potential (a NEP) cooled 6 melts of about 100 atoms (starting temperature 1200 K) at 0.7 K/ps, under 0.3 GPa, and another, PET-MAD, annealed them. VASP, in r²SCAN+rVV10 without spin, then relaxed each glass's atoms and volume at 0 K. The melts were cooled under a load, which was chosen to bring six trial glasses near their measured densities. So fast a quench leaves more disorder than a real glass has, and the composition may really crystallise or unmix.", "cells": 6, "density": {"method": "The volume that VASP's r²SCAN+rVV10 gave after the learned potential's quench.", "known_error": "It was about 4% under the measured density in 32 chalcogenide glasses and films.", "g_per_cm3": 5.49}, "thermal_conductivity": {"method": "Calculated by the harmonic theory of Allen and Feldman, in r²SCAN+rVV10 without spin, by our plane-wave PAW DFT code. That relaxed each cell's atoms again at its volume, to 0.003 eV/Å, and found its force constants by perturbation theory, at 420 eV and Γ. They were interpolated to 4×4×4 wavevectors, with the long-ranged forces of the Born charges. Those forces are left out in cells 3, 4, 5 and 6, where the filled and empty levels at that k-point, which may be a defect's, lie within 0.5 eV, and the levels there are smeared by 0.05 eV. A mode's diffusivity sums its couplings to the others by the heat flux, and we gave that sum's delta function a Gaussian's standard deviation of 0.27 to 0.29 meV, which is four spacings of the lower half of the modes. The modes have Bose–Einstein statistics, and the structure is frozen at every temperature. Anharmonicity, the long free paths of sound waves, any electrons' heat and a film's interfaces are left out.", "known_error": "It usually reads low, and it failed its check on changes. For about 35 chalcogenide glasses and films at room temperature, it gave a median of about 0.75 of the measured value, and 0.6 to 1.15 for eight in ten. Most bulk selenides read about 0.7, as did Ge₂Sb₂Te₅, the best-measured film, while one laboratory's films and two Te-rich glasses mostly read high. It followed the changes among bulk Ge–Ga–Se glasses, but among like tellurides it did worse than assuming none. Other temperatures are unchecked, and many such glasses soften or crystallise below 600 K.", "numerical_tests": "In tests on about ten chalcogenide cells, another k-point moved the value at 300 K by up to 4%, and the recommended 500 eV by about 1% at most. Leaving out the Born charges' forces lowered it by 2 to 6%. VASP's force constants, with our own sum, gave 7% more in one cell. Twice the atoms moved GeSe₂'s by −1 ± 3%.", "cautions": ["Some of these results are doubtful; see the notes after them."], "at_300_k_w_per_m_k": 0.129, "its_standard_error_over_the_cells": 0.002, "by_cell_at_300_k_w_per_m_k": {"1": 0.13, "2": 0.128, "3": 0.123, "4": 0.125, "5": 0.127, "6": 0.139}, "thermal_diffusivity_at_300_k_mm2_per_s": 0.11, "by_temperature_w_per_m_k": {"100 K": 0.122, "150 K": 0.126, "200 K": 0.128, "250 K": 0.128, "300 K": 0.129, "400 K": 0.129, "500 K": 0.129, "600 K": 0.13}, "notes_on_the_results": {"cautions": ["In cells 3 and 6, some interpolated modes away from Γ are imaginary, and are left out."]}}, "minimum_thermal_conductivity": {"method": "Cahill and Pohl's formula, for comparison, with the speeds of sound from Voigt's averages of VASP's r²SCAN+rVV10 elastic constants. For those a learned potential proposed how the ions follow a strain.", "known_error": "It reads high. For about 35 chalcogenides, the value at 300 K was a median 1.3 times the measured one, and 1.1 to 2.1 for eight in ten. Such cells' Young's moduli average about 14% under the measured ones, so the speeds are probably a little low.", "longitudinal_and_transverse_speeds_km_per_s": [2.26, 1.23], "at_300_k_w_per_m_k": 0.24, "at_high_temperature_w_per_m_k": 0.25}, "thermodynamics": {"method": "Our harmonic sums over the same r²SCAN+rVV10 modes of our DFT code, at constant volume.", "known_error": "They weren't checked against measurements. They leave out anharmonicity, expansion, the glass transition and the configurational entropy.", "heat_capacity_j_per_g_k": {"100 K": 0.176, "150 K": 0.197, "200 K": 0.206, "250 K": 0.21, "300 K": 0.213, "400 K": 0.215, "500 K": 0.216, "600 K": 0.217}, "vibrational_entropy_at_300_k_j_per_k_and_mole_of_atoms": 47.7, "zero_point_energy_mev_per_atom": 19.6}, "vibrations": {"method": "Our sums over the same harmonic r²SCAN+rVV10 modes and Allen–Feldman diffusivities of our DFT code, with the cells pooled. A participation ratio is 1 where all atoms share a mode's energy equally.", "known_error": "They weren't checked against measurements. In four cells of various glasses, VASP's wavenumbers agreed within about 5 cm⁻¹ (root mean square). So small a cell describes the lowest band poorly, and overstates a localised mode's participation ratio.", "columns": ["per cent of the modes", "their mean diffusivity in mm²/s", "per cent of the conductivity at 300 K", "their mean participation ratio at Γ", "per cent of the infrared intensity at Γ, by the Born charges of cells 1 and 2"], "by_wavenumber_per_cm": {"0 to 20": [3.2, 0.466, 13.9, 0.35, 1.1], "20 to 40": [11.5, 0.258, 27.6, 0.44, 5.0], "40 to 60": [15.9, 0.181, 26.8, 0.47, 8.5], "60 to 80": [15.9, 0.125, 18.4, 0.46, 8.4], "80 to 100": [9.6, 0.071, 6.3, 0.33, 9.3], "100 to 120": [5.1, 0.024, 1.1, 0.12, 8.8], "120 to 140": [7.6, 0.029, 2.0, 0.17, 12.0], "140 to 160": [6.3, 0.02, 1.1, 0.1, 9.7], "160 to 180": [7.1, 0.015, 1.0, 0.1, 8.2], "180 to 200": [6.9, 0.013, 0.8, 0.09, 9.2], "200 to 220": [6.7, 0.014, 0.8, 0.09, 14.2], "220 to 240": [3.7, 0.008, 0.3, 0.05, 4.2], "240 to 260": [0.4, 0.002, 0.0, 0.03, 1.3]}}, "run_times": ["r²SCAN+rVV10 relaxation, perturbation theory with a field and Allen–Feldman sums in our DFT code, 2 runs (100 atoms): 4,632 to 5,056 s each on 16 vCPUs (AMD EPYC).", "r²SCAN+rVV10 relaxation, perturbation theory and Allen–Feldman sums in our DFT code, 4 runs (100 atoms): 4,635 to 7,236 s each on 16 vCPUs (AMD EPYC)."]}